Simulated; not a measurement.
{"formula": "Ca8Zn2Al", "space_group": "Immm", "property": "relaxed structure and formation energy", "method": {"name": "r²SCAN", "program": "dft", "known_error": "On alloys and other crystals with few anions or none in our tests, it missed measured formation enthalpies by 0.05 eV per atom and volumes by 1.5% on average. Its competing phases and elements may have used any of our builds. Put on one zero, their energies agreed within 0.13 meV per atom in nine of ten, but about one magnetic run in fifty ended in another state."}, "notes": ["A learned potential took the relaxation's first steps, and DFT finished it. No distortion of lower symmetry was looked for, except any that an order of spins or orbitals brings, so the crystal may be unstable against one.", "The hull is built from a list of measured and predicted phases of these elements, in the same method. Most of those were relaxed by a learned potential and then loosely by DFT, which in a few left the potential's cell as it was.", "The states at the Fermi level are averaged over about 0.1 eV.", "A label such as Ca1 counts that element's sites, in the structure's order.", "The formation energy is relative to fcc Ca, hcp Zn and fcc Al.", "Our list of phases has no other structure of this formula, so none was compared."], "values": {"formation_energy_eV_per_atom": -0.064, "energy_above_hull_meV_per_atom": 91, "cohesive_energy_eV_per_atom": 2.17, "band_gap_eV": 0.0, "states_at_fermi_level_per_eV_per_atom": 0.69, "unenhanced_sommerfeld_coefficient_mJ_per_K2_per_mol_of_atoms": 1.64, "density_g_per_cm3": 2.29, "volume_Å3_per_atom": 31.58, "magnetic_order": "none", "dimensions_of_bonding": 3, "is_polar": false, "nearest_neighbours_Å": {"Ca–Zn": 3.21, "Ca–Ca": 3.31, "Ca–Al": 3.35}, "neighbours": {"Ca1": "7 Ca (1 at 3.31, 2 at 3.44 and 4 at 3.62 Å), 2 Zn at 3.36 Å and 2 Al at 3.70 Å", "Ca2": "2 Al at 3.35 Å, 8 Ca (2 at 3.44, 4 at 3.55 and 2 at 3.66 Å) and 2 Zn at 3.76 Å", "Ca3": "3 Zn (2 at 3.21 and 1 at 3.39 Å), 1 Al at 3.52 Å and 8 Ca at 3.55 to 3.80 Å", "Zn": "10 Ca at 3.21 to 3.76 Å", "Al": "12 Ca (4 at 3.35, 4 at 3.52 and 4 at 3.70 Å) [cuboctahedron]"}, "lowest_mixture_of_other_formulas": [{"formula": "Ca2Zn", "space_group": "I4/mmm", "share_of_atoms": 0.545, "formation_energy_eV_per_atom": -0.171, "structure_is_by_analogy": true}, {"formula": "Ca8Al3", "space_group": "P-1", "share_of_atoms": 0.333, "formation_energy_eV_per_atom": -0.185, "structure_is_from": "the Materials Project"}, {"formula": "Ca", "share_of_atoms": 0.121}], "energy_above_that_mixture_meV_per_atom": 91}, "structure": {"cell": {"a": 5.124, "b": 8.663, "c": 15.651}, "sites": [["Ca", "4g", 0, 0.3089, 0], ["Ca", "4i", 0, 0, 0.1378], ["Ca", "8l", 0, 0.2193, 0.3373], ["Zn", "4j", 0.5, 0, 0.3135], ["Al", "2b", 0, 0.5, 0.5]], "relaxed_in": "r²SCAN", "before_relaxation": {"source": "a calculated one from the Alexandria database", "space_group": "Immm", "cell": {"a": 5.196, "b": 8.798, "c": 15.293}, "sites": [["Ca", "4g", 0, 0.3117, 0], ["Ca", "4i", 0, 0, 0.1368], ["Ca", "8l", 0, 0.2186, 0.3386], ["Zn", "4j", 0.5, 0, 0.31], ["Al", "2b", 0, 0.5, 0.5]]}}, "notes_on_the_results": {"notes": ["No lower state came from starting with parallel or opposed spins."]}, "run_times": {"relaxation_and_ground_state": ["The learned potential PET-MAD, first guess at the structure, which DFT may not use (11 atoms): 15 s on 4 vCPUs (AMD EPYC).", "r²SCAN single point, 6 runs (11 atoms): from 15 s (96 k-points, light settings) to 3.3 min (96 k-points, spin-polarised, light settings) on 4 vCPUs (Intel Xeon), summing to 7.2 min.", "r²SCAN single point, 4 runs (22 atoms, 48 k-points, spin-polarised, light settings): 24 to 58 s each on 16 vCPUs, summing to 2.5 min.", "r²SCAN relaxation (11 atoms, 120 k-points, 5 steps): 10 s on 16 vCPUs (AMD EPYC).", "r²SCAN single point with band energies (11 atoms, 135 k-points, bands at 136 k-points): 16 s on 16 vCPUs (Intel Xeon).", "Together these used 77 vCPU-minutes."]}}